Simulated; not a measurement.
{"formula": "C12H4Br4O2", "space_group": "P2_1/c", "property": "band gap", "method": {"name": "HSE06, without phonons or spin–orbit coupling, but for the values that name the coupling", "program": "dft", "known_error": ""}, "notes": ["HSE06's band edges were sought on its k-mesh, at points where the ground state's bands lie at or near their edges, and where its own levels pointed to a narrower gap. So a place that symmetry doesn't fix is usually taken from those bands, and is only rough.", "Coordinates of k are in the reciprocal axes of the conventional cell."], "structure": {"cell": {"a": 4.842, "b": 10.615, "c": 12.567, "beta": 104.23}, "sites": [["C", "4e", 0.0252, 0.0338, 0.3545], ["C", "4e", 0.0571, 0.5417, 0.0436], ["C", "4e", 0.0717, 0.618, 0.2268], ["C", "4e", 0.2556, 0.6385, 0.0325], ["C", "4e", 0.2688, 0.7207, 0.2189], ["C", "4e", 0.3548, 0.7216, 0.1147], ["H", "4e", 0.1685, 0.5394, 0.8414], ["H", "4e", 0.3222, 0.6492, 0.957], ["O", "4e", 0.3532, 0.7015, 0.7916], ["Br", "4e", 0.056, 0.1113, 0.1436], ["Br", "4e", 0.3947, 0.1486, 0.9015]], "relaxed_in": "r²SCAN+rVV10", "starting_structure": "a measured one from the Crystallography Open Database"}, "values": {"band_gap_eV": 1.51, "gap_type": "indirect", "valence_top_at": "near k = (0.5, 0.44, 0)", "conduction_bottom_at": "Γ", "least_direct_gap_eV": 1.65, "least_direct_gap_at": "near k = (0.5, 0.35, 0)", "band_gap_with_spin_orbit_eV": 1.51}, "ground_state": {"method": "r²SCAN+rVV10", "program": "dft", "energy_above_hull_meV_per_atom": 312, "band_gap_eV": 1.04, "magnetic_order": "none"}, "notes_on_the_results": {"notes": ["Spin–orbit coupling doesn't change the gap in r²SCAN on this structure, and so is taken not to change HSE06's."]}, "run_times": {"this_property": ["HSE06 single point with band energies (44 atoms, 24 k-points, bands at 6 k-points): 65 s on 32 vCPUs (Intel Xeon).", "r²SCAN single point, 2 runs (44 atoms): 8 s (20 k-points) and 12 s (72 k-points) on 16 vCPUs.", "r²SCAN single point with band energies, 3 runs (44 atoms, 20 k-points): from 6 s (bands at 10 k-points) to 18 s (bands at 69 k-points) on 16 vCPUs (AMD EPYC), summing to 38 s.", "r²SCAN+SOC single point with band energies (44 atoms, 20 k-points, with a search for the band edges over many further k-points): 31 s on 16 vCPUs (Intel Xeon).", "Together these used 58 vCPU-minutes.", "Of these, the runs added for a study of the band edges with spin–orbit coupling (methods run: r²SCAN, r²SCAN+SOC) used 24 vCPU-minutes.", "A calculation may also rest on runs that weren't added for it."]}}